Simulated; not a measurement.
{"material": "amorphous SiO₂/largely crystalline HfO₂ with an oxide layer of 50% Ba and 50% Tl", "family": "dipole layers between amorphous silica and largely crystalline hafnia", "design": {"dopant": "Tl", "codopant": "Ba", "share": 50}, "added_cations_1e14_per_cm2": {"Ba": 3.63, "Tl": 3.63}, "method": "Learned potentials made this structure. NEP89 quenched the two films, and PET-MAD relaxed them, and then, with every mass set to 25 u, melted the middle of the stack at 5000 K, held it at 3200 K for 4.5 ps, cooled it to 1400 K in 9 ps and then to 100 K, and relaxed it. r²SCAN at 500 eV (PAW, Γ point, dipole correction) then relaxed it for up to 12 steps, towards 0.12 eV/Å. Atoms tagged 0 stayed where the potentials put them, and those tagged 2 moved as one body. The undoped stacks' and crystalline oxides' values were calculated beforehand in the DFT code, with the same PAW files. A threshold shift is the vacuum step of a blank, which is the same stack with a layer of HfO₂, less this stack's.", "check_against_measurements": "This method missed its check: for six elements, differences between mean shifts were 0.32 V off, where 0.25 was allowed and predicting no change gives 0.44. That supports a large change's direction, and not its size. The other quantities are unchecked. No measured shift was compared for Ba. No measured shift was compared for Tl.", "limits": "There is no silicon channel, gate metal or fixed charge, and the layer was put at the interface by hand. The potentials have no explicit long-range electrostatics. PET-MAD's energies favour large dipoles more than r²SCAN's do, so it probably exaggerates differences between layers. The slab's free faces can set its gap. The melt's height is fixed by an assumed volume for each oxide, which the added thickness mostly repeats.", "note": "This is one small glass. Its step scatters from glass to glass by 0.6 to 1.2 V, depending on the layer, so only the mean of many is a prediction. A state's shares are as the DFT code divides it among the atoms, and another division would give other shares.", "zero_of_the_shifts": "The blank only adds HfO₂ to HfO₂, which should shift nothing, yet its vacuum step lies 0.26 ± 0.05 V from that of the stack with no layer, for an unknown cause. So the zero of these shifts is unsure by about that much, and those from the blank were mostly more negative than the measured ones.", "threshold_shift_of_all_cells_V": {"mean": -1.198, "standard_error": 0.087, "cells": 123, "mean_from_the_stack_with_no_layer": -0.944}, "r2SCAN": {"vacuum_step_hafnia_less_silica_eV": -0.722, "slab_gap_eV": 3.612, "highest_filled_state_shares": {"O": 0.64, "Si": 0.02, "Hf": 0.03, "Ba": 0.01, "Tl": 0.31}, "lowest_empty_state_shares": {"O": 0.39, "Si": 0.01, "Hf": 0.09, "Ba": 0.1, "Tl": 0.41}, "threshold_shift_V": -1.118, "largest_force_left_eV_per_angstrom": 0.117, "dopants": {"Ba": {"effective_coordination_number": 4.3, "oxygen_bond_angstrom": 2.63, "share_of_its_oxygens_on_Si": 0.69, "share_of_its_oxygens_on_Hf": 0.44}, "Tl": {"effective_coordination_number": 3.83, "oxygen_bond_angstrom": 2.713, "share_of_its_oxygens_on_Si": 0.71, "share_of_its_oxygens_on_Hf": 0.5}}, "Si_O_Si_bridges": 42, "oxygens_on_one_Si": 12, "O_O_bonds": 0}, "structure_from_the_learned_potentials": {"cell_angstrom": [10.5, 10.5, 30.0], "elements": "O Si O Si O O Si Si O Si O Si O O O O Si O O O O Si Si O O O Si O O O O O Si O O O O Si O O O O Si O O Si Si Si O O O Si O O Si O O O O O O Si Si O O O O O Si Si Si Si O Hf O O Hf O O O Hf Hf O O O Hf O Hf O Hf O O Hf O O O O Hf O O O O O Hf Hf O O Hf Hf O O Hf Hf O Hf O O Hf O O O O O O O O Hf O Hf O Hf O O O O O O Hf O O O Hf Hf Hf Ba O O Tl Ba Tl Tl O Ba Ba Tl O O O", "tags": "00111000011111000101011110011001010101110110101111110011011000000000001111222222211212111121222212111111212122222222212111122221112212121111211111111111111111", "positions_angstrom": [[10.264, 2.8, 5.657], [2.263, 7.018, 7.202], [0.65, 8.906, 17.08], [5.792, 2.783, 12.255], [3.145, 6.468, 11.373], [3.798, 2.827, 8.447], [10.419, 5.594, 7.697], [8.931, 3.667, 6.166], [3.517, 6.931, 6.199], [10.162, 7.598, 17.107], [5.093, 1.531, 13.065], [4.835, 10.486, 12.677], [8.416, 4.554, 11.704], [4.208, 8.581, 10.096], [2.628, 7.058, 8.782], [5.298, 7.05, 8.023], [6.586, 6.3, 8.615], [10.08, 1.301, 14.873], [7.691, 7.498, 8.68], [9.013, 6.759, 10.833], [1.378, 5.684, 7.019], [0.263, 2.357, 13.914], [5.635, 9.989, 15.478], [9.09, 2.478, 10.121], [0.844, 0.31, 11.204], [4.754, 1.205, 6.505], [3.985, 2.627, 6.842], [5.748, 10.151, 11.335], [1.658, 1.671, 13.351], [5.816, 10.239, 8.476], [1.142, 0.468, 6.288], [4.319, 0.248, 15.97], [9.658, 3.0, 8.728], [6.978, 0.372, 15.301], [2.437, 2.69, 6.294], [3.237, 10.436, 12.315], [10.167, 6.987, 8.474], [7.667, 5.985, 11.421], [3.888, 0.656, 9.833], [7.338, 2.204, 12.067], [7.506, 3.908, 5.38], [1.53, 8.349, 10.743], [4.983, 9.976, 9.9], [3.308, 9.922, 7.598], [9.932, 2.699, 12.551], [5.055, 7.336, 6.435], [0.62, 9.57, 10.181], [9.089, 7.635, 9.486], [6.588, 5.783, 10.165], [5.649, 4.096, 13.095], [9.563, 9.102, 10.011], [3.857, 2.26, 9.966], [1.452, 8.335, 6.694], [1.031, 9.946, 8.694], [2.93, 7.585, 10.273], [2.56, 2.362, 10.991], [5.306, 8.948, 6.212], [5.142, 2.847, 10.737], [7.14, 6.73, 12.684], [5.923, 6.235, 5.57], [10.247, 4.506, 8.88], [1.723, 9.815, 7.272], [6.281, 4.722, 6.141], [6.855, 5.044, 7.63], [4.933, 3.802, 6.213], [8.547, 2.899, 7.549], [9.44, 5.187, 6.476], [0.447, 2.175, 8.142], [0.943, 2.064, 6.573], [4.836, 10.209, 7.17], [2.103, 1.063, 11.923], [8.664, 2.978, 11.603], [6.504, 0.121, 18.544], [0.677, 3.943, 19.152], [0.588, 6.419, 24.557], [0.583, 8.861, 24.618], [9.338, 2.473, 24.195], [2.334, 6.468, 22.598], [4.083, 6.418, 24.555], [2.335, 1.221, 22.614], [2.334, 7.714, 24.187], [2.258, 1.232, 20.421], [0.77, 3.387, 17.277], [9.334, 9.193, 22.805], [7.907, 2.218, 19.846], [5.837, 2.473, 24.196], [1.932, 0.255, 18.769], [5.983, 1.062, 20.218], [7.53, 3.652, 17.198], [2.135, 6.63, 20.519], [5.831, 6.472, 22.597], [2.462, 5.755, 14.481], [0.587, 5.056, 23.08], [2.335, 3.939, 22.799], [7.586, 8.861, 24.62], [0.585, 3.618, 24.614], [0.261, 2.28, 20.148], [9.335, 7.717, 24.188], [7.522, 10.471, 21.06], [4.065, 5.626, 20.773], [5.421, 8.044, 19.111], [2.67, 3.036, 19.681], [4.123, 0.424, 20.828], [9.383, 6.475, 20.412], [4.085, 10.307, 23.096], [8.584, 7.955, 16.912], [9.338, 6.469, 22.601], [1.664, 4.879, 16.028], [7.586, 10.309, 23.098], [5.836, 3.943, 22.801], [7.586, 1.176, 24.573], [2.336, 2.471, 24.196], [0.585, 10.308, 23.097], [9.339, 3.939, 22.796], [7.588, 5.055, 23.077], [0.588, 1.174, 24.573], [4.083, 8.859, 24.616], [9.288, 0.894, 20.503], [4.086, 1.173, 24.572], [9.401, 10.136, 18.974], [5.824, 5.394, 18.812], [2.57, 8.2, 19.473], [0.655, 10.429, 21.005], [5.836, 9.197, 22.808], [7.589, 3.618, 24.611], [5.836, 1.225, 22.614], [5.834, 7.715, 24.187], [2.16, 5.444, 18.842], [7.048, 8.76, 18.187], [0.437, 7.787, 20.914], [4.085, 5.055, 23.079], [2.334, 9.194, 22.805], [7.516, 5.289, 20.938], [9.336, 1.22, 22.615], [7.783, 7.612, 19.839], [7.583, 6.42, 24.551], [0.607, 5.198, 20.955], [0.75, 9.12, 19.264], [5.442, 2.893, 19.433], [5.252, 9.462, 13.866], [4.084, 3.616, 24.612], [7.356, 3.996, 19.073], [3.992, 4.332, 18.864], [5.959, 6.642, 20.401], [4.757, 6.491, 13.438], [3.476, 4.278, 16.942], [5.987, 8.675, 16.401], [8.381, 10.033, 13.458], [8.63, 1.373, 16.963], [8.091, 5.529, 15.563], [3.625, 7.804, 17.256], [0.69, 3.776, 14.559], [1.007, 5.54, 12.442], [1.941, 0.749, 16.314], [5.376, 2.863, 15.617], [0.194, 6.311, 16.256], [10.329, 7.231, 18.696], [9.293, 4.8, 19.128]]}, "structure_after_r2SCAN": {"cell_angstrom": [10.5, 10.5, 30.0], "elements": "O Si O Si O O Si Si O Si O Si O O O O Si O O O O Si Si O O O Si O O O O O Si O O O O Si O O O O Si O O Si Si Si O O O Si O O Si O O O O O O Si Si O O O O O Si Si Si Si O Hf O O Hf O O O Hf Hf O O O Hf O Hf O Hf O O Hf O O O O Hf O O O O O Hf Hf O O Hf Hf O O Hf Hf O Hf O O Hf O O O O O O O O Hf O Hf O Hf O O O O O O Hf O O O Hf Hf Hf Ba O O Tl Ba Tl Tl O Ba Ba Tl O O O", "tags": "00111000011111000101011110011001010101110110101111110011011000000000001111222222211212111121222212111111212122222222212111122221112212121111211111111111111111", "positions_angstrom": [[10.264, 2.8, 5.657], [2.263, 7.018, 7.202], [0.077, 8.899, 16.932], [5.695, 2.807, 12.279], [3.124, 6.467, 11.378], [3.798, 2.827, 8.447], [10.419, 5.594, 7.697], [8.931, 3.667, 6.166], [3.517, 6.931, 6.199], [9.64, 7.557, 16.919], [5.0, 1.531, 13.048], [4.752, 10.496, 12.63], [8.349, 4.56, 11.734], [4.182, 8.6, 10.087], [2.628, 7.058, 8.782], [5.298, 7.05, 8.023], [6.586, 6.3, 8.615], [9.889, 1.292, 14.758], [7.691, 7.498, 8.68], [8.97, 6.751, 10.843], [1.378, 5.684, 7.019], [0.112, 2.336, 13.818], [5.335, 9.912, 15.416], [8.977, 2.51, 10.071], [0.768, 0.303, 11.189], [4.754, 1.205, 6.505], [3.985, 2.627, 6.842], [5.716, 10.175, 11.324], [1.55, 1.662, 13.333], [5.816, 10.239, 8.476], [1.142, 0.468, 6.288], [3.996, 0.198, 15.779], [9.658, 3.0, 8.728], [6.734, 0.223, 15.371], [2.437, 2.69, 6.294], [3.157, 10.451, 12.26], [10.167, 6.987, 8.474], [7.609, 5.992, 11.43], [3.886, 0.678, 9.812], [7.226, 2.237, 12.042], [7.506, 3.908, 5.38], [1.513, 8.344, 10.733], [4.967, 9.988, 9.891], [3.308, 9.922, 7.598], [9.861, 2.639, 12.418], [5.055, 7.336, 6.435], [0.599, 9.56, 10.172], [9.08, 7.622, 9.492], [6.566, 5.775, 10.154], [5.556, 4.106, 13.145], [9.548, 9.087, 10.004], [3.806, 2.273, 9.968], [1.452, 8.335, 6.694], [1.031, 9.946, 8.694], [2.922, 7.586, 10.278], [2.479, 2.349, 10.952], [5.306, 8.948, 6.212], [5.039, 2.916, 10.769], [7.035, 6.744, 12.674], [5.923, 6.235, 5.57], [10.247, 4.506, 8.88], [1.723, 9.815, 7.272], [6.281, 4.722, 6.141], [6.855, 5.044, 7.63], [4.933, 3.802, 6.213], [8.547, 2.899, 7.549], [9.44, 5.187, 6.476], [0.447, 2.175, 8.142], [0.943, 2.064, 6.573], [4.836, 10.209, 7.17], [2.016, 1.07, 11.902], [8.555, 2.978, 11.564], [5.873, 0.144, 18.362], [0.046, 3.921, 18.956], [-0.08, 6.406, 24.365], [-0.086, 8.848, 24.426], [8.669, 2.46, 24.004], [1.665, 6.456, 22.406], [3.415, 6.405, 24.363], [1.666, 1.208, 22.422], [1.665, 7.702, 23.995], [1.592, 1.218, 20.246], [0.143, 3.434, 17.076], [8.666, 9.18, 22.613], [7.229, 2.21, 19.776], [5.168, 2.46, 24.004], [1.286, 0.241, 18.594], [5.324, 1.029, 20.024], [6.981, 3.562, 17.065], [1.492, 6.597, 20.312], [5.163, 6.46, 22.406], [2.196, 5.824, 14.499], [-0.082, 5.043, 22.888], [1.666, 3.926, 22.607], [6.917, 8.848, 24.428], [-0.083, 3.605, 24.423], [-0.448, 2.198, 19.804], [8.666, 7.704, 23.997], [6.844, 10.407, 20.869], [3.417, 5.629, 20.583], [4.909, 8.122, 18.994], [1.996, 3.042, 19.569], [3.446, 0.415, 20.635], [8.762, 6.428, 20.23], [3.416, 10.295, 22.904], [8.071, 7.903, 16.706], [8.669, 6.456, 22.409], [1.274, 4.905, 15.962], [6.918, 10.296, 22.907], [5.168, 3.931, 22.609], [6.918, 1.163, 24.381], [1.667, 2.458, 24.004], [-0.084, 10.295, 22.905], [8.67, 3.926, 22.605], [6.92, 5.042, 22.886], [-0.08, 1.161, 24.381], [3.415, 8.846, 24.425], [8.6, 0.836, 20.322], [3.418, 1.16, 24.38], [8.65, 10.006, 18.8], [5.199, 5.383, 18.646], [1.944, 8.2, 19.333], [-0.024, 10.412, 20.806], [5.168, 9.184, 22.617], [6.92, 3.605, 24.419], [5.167, 1.212, 22.422], [5.166, 7.702, 23.995], [1.552, 5.43, 18.585], [6.63, 8.824, 18.085], [-0.207, 7.761, 20.735], [3.416, 5.042, 22.888], [1.666, 9.181, 22.614], [6.878, 5.271, 20.756], [8.667, 1.207, 22.423], [7.209, 7.57, 19.666], [6.915, 6.408, 24.359], [-0.021, 5.16, 20.755], [0.124, 9.087, 19.089], [4.792, 2.86, 19.244], [5.106, 9.414, 13.781], [3.416, 3.603, 24.42], [6.721, 3.958, 18.919], [3.386, 4.294, 18.762], [5.345, 6.646, 20.212], [4.611, 6.475, 13.53], [2.973, 4.124, 16.839], [5.538, 8.565, 16.313], [8.206, 9.537, 13.761], [8.394, 1.478, 16.824], [7.785, 5.361, 15.35], [3.2, 7.864, 17.202], [0.487, 3.783, 14.42], [0.901, 5.561, 12.386], [1.614, 0.582, 16.157], [4.916, 2.778, 15.606], [-0.257, 6.329, 16.041], [9.776, 7.158, 18.51], [8.655, 4.756, 18.953]]}, "run_times": ["melt and quench of 2 cells with the learned potential PET-MAD, 64 runs (158 atoms): 1,939 to 5,186 s each on 4 vCPUs (AMD EPYC, Intel Xeon).", "r²SCAN relaxation, 123 runs (158 atoms): 122 to 1,612 s each on 16 vCPUs (AMD EPYC, Intel Xeon).", "HSE06 single point, 4 runs (158 atoms): 371 to 1,193 s each on 16 vCPUs (AMD EPYC, Intel Xeon)."]}